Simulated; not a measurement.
{"formula": "CaHf7O15", "space_group": "P-1", "property": "band gap", "method": {"name": "HSE06, without phonons or spin–orbit coupling, but for the values that name the coupling", "program": "dft", "known_error": "In our tests on crystals other than halides to which it gave 4 to 6 eV, HSE06 missed 14 measured band gaps by 0.4 eV on average, nearly always too narrow, and 28 edges of absorption by as much, either way."}, "notes": ["The change that spin–orbit coupling makes to the gap is from HSE06 made self-consistent with it."], "values": {"band_gap_eV": 5.71, "gap_type": "direct", "valence_top_at": "Γ", "conduction_bottom_at": "Γ", "least_direct_gap_eV": 5.71, "band_gap_with_spin_orbit_eV": 5.69, "least_direct_gap_with_spin_orbit_eV": 5.69}, "structure": {"cell": {"a": 7.09, "b": 7.469, "c": 10.26, "alpha": 92.96, "beta": 90.2, "gamma": 90.66}, "sites": [["Ca", "2i", 0.005, 0.2736, 0.2438], ["Hf", "2i", 0.0063, 0.234, 0.7395], ["Hf", "2i", 0.242, 0.0217, 0.99], ["Hf", "2i", 0.2412, 0.0274, 0.4768], ["Hf", "2i", 0.2528, 0.4813, 0.512], ["Hf", "2i", 0.2544, 0.4807, 0.9893], ["Hf", "2i", 0.4844, 0.2359, 0.7352], ["Hf", "2i", 0.4976, 0.7743, 0.7615], ["O", "2i", 0.027, 0.9718, 0.1184], ["O", "2i", 0.0341, 0.555, 0.1181], ["O", "2i", 0.0354, 0.9691, 0.6149], ["O", "2i", 0.0434, 0.5587, 0.3884], ["O", "2i", 0.24, 0.2495, 0.6201], ["O", "2i", 0.2478, 0.2385, 0.8635], ["O", "2i", 0.253, 0.8481, 0.3169], ["O", "2i", 0.2729, 0.2596, 0.1066], ["O", "2i", 0.2727, 0.7503, 0.9205], ["O", "2i", 0.2794, 0.2542, 0.3706], ["O", "2i", 0.2802, 0.6515, 0.6679], ["O", "2i", 0.4476, 0.9718, 0.6222], ["O", "2i", 0.4567, 0.5958, 0.4069], ["O", "2i", 0.4725, 0.5493, 0.1257], ["O", "2i", 0.4797, 0.9806, 0.126]], "relaxed_in": "r²SCAN", "starting_structure": "a calculated one from the Open Quantum Materials Database"}, "ground_state": {"method": "r²SCAN", "program": "dft", "energy_above_hull_meV_per_atom": 64, "band_gap_eV": 4.6, "band_gap_with_spin_orbit_eV": 4.59, "magnetic_order": "none"}, "run_times": {"this_property": ["HSE06 single point with band energies (46 atoms, 12 k-points, bands at 6 k-points): 68 s on 32 vCPUs (Intel Xeon).", "HSE06 single point (46 atoms, 8 k-points): 31 s on 16 vCPUs (AMD EPYC).", "HSE06+SOC single point (46 atoms, 8 k-points): 7.3 min on 32 vCPUs (Intel Xeon).", "Together these used 4.6 vCPU-hours."]}}